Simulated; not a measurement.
{"property": "XPS core-level shifts at a defect", "host": "α-Al₂O₃", "formula": "Al2O3", "space_group": "R-3c", "defect": "Ca on a site of Al next to Si on a site of Al", "symbol": "Ca_Al–Si_Al(0)", "charge": 0, "series": ["Core-level shifts of Si in α-Al₂O₃", "Core-level shifts of Ca in α-Al₂O₃", "Core-level shifts of the host's atoms around a guest on a site of Al next to Si on a site of Al in α-Al₂O₃"], "method": "Every value is calculated by DFT, and not measured, in the plane-wave PAW program VASP 6.6.1. The cell has 190 sites, on a lattice from r²SCAN in our DFT code, with one mean-value k-point, a cutoff of 410 eV and the PAW files Al_GW, Ca_sv, O and Si_GW. The start is the lowest state of this charge in an earlier search of many sites, shapes and spins, in r²SCAN and HSE06. Its relaxation is in the meta-GGA r²SCAN, as a closed shell. That state's bonds, charges and core levels are used to choose at most three atoms, within 5.5 Å of the defect. On that structure, r²SCAN, the screened hybrid HSE06 and the GGA PBEsol give each one's binding energy as the difference of two total energies (ΔSCF), without and with a whole core hole. Its electron leaves the cell, the valence electrons relax, and the atoms and the other core electrons are held. The hole has no spin, and there is no spin–orbit coupling. Such an energy holds a constant of the PAW file, so only its shift is given, from a reference in the same supercell. Our own code aligns each cell with the perfect one by its far atoms' core levels, and takes out the potential of a charged defect's images, as Kumagai and Oba's point charges (Phys. Rev. B 89, 195205) in the crystal's calculated static permittivity. Bader charges are from critic2, with the smooth valence density summed in the whole density's basins, so they can differ from all-electron ones. The warm-ups start from neutral atoms' density, which in a charged cell draws a harmless warning from VASP's mixer (BRMIX).", "definitions": "A positive shift is to a higher binding energy. It's that between two peaks of one sample, with one Fermi level, in the limit of few defects. A defect that moves the Fermi level also moves all the peaks together, which isn't counted. A charged defect's own potential is counted, with no screening by free carriers or by a nearby defect of the other sign. The initial-state part is from the Kohn–Sham core level in the ground state, and the screening part is the rest, which is negative where the electrons screen the hole better than at the reference. The final state is the one that an SCF with a closed shell reached, and there are no satellites, widths or intensities. Few atoms lie beside a dilute defect, so a shift doesn't show that its peak could be seen. A small v is a vacancy.", "lab_check": "This method missed its lab check, whose mark was a mean miss of 25%. On 36 shifts of a host's atom with one or two known bonds changed, r²SCAN's mean miss was 0.63 eV, or 56% of the measured shifts' mean size (59% in HSE06 and 52% in PBEsol). Of the 34 that were measured at 0.3 eV or more, it gave 33 the right sign and 1 almost no shift, but it gave the smaller shift of Si–H in silicon the wrong sign. All are lines of O, C, Si, Ge or As, so no metal's line was checked, and none was measured at a lone defect in a bulk crystal. They are of the same bond at a surface, at an interface or in a film, where its strain, screening and charge differ. Our shift was too large in 13 of the 14 where our defect was charged (mostly O–H), and too small in 15 of the 22 where it was neutral. On 6 shifts between two forms of a guest, mostly in heavily doped or implanted samples, r²SCAN's mean miss was 2.55 eV (89%), with every sign right. Most of that miss is from two shifts in SiO₂ between forms of opposite charge, which it made about 2.5 times too large.", "known_error": "In our tests in r²SCAN, a cell about twice as large moved 35 shifts at 16 charged defects by a mean 0.02 eV (1.5% of their mean size) and at most 0.08, and 12 shifts at 6 neutral ones by a mean 0.04 eV (6%) and at most 0.15, at a deep defect in silicon. A cutoff of 600 eV with harder PAW files for the light elements moved 20 shifts by a mean 0.01 eV (0.7%). Like atoms' core levels in the perfect cells differ by up to 0.04 eV, and mostly by under 0.01, so a shift of under 0.1 eV means little. Searching 61 defects again, with three times the random moves, found a lower state at 7 of their 183 stable charges (4%).", "notes": ["In our tests on a few gas molecules, the frozen core of this PAW file for Si made Si 2p shifts about 10% larger than all-electron ΔSCF's in PySCF with bonds to F or Cl, and about 20% with bonds to O."], "lines": [{"line": "Si 2p", "atom": "Si1", "which": "the defect's own Si", "neighbours_in_r²SCAN": "6 O at 1.81 to 1.83 Å", "Bader_charge_in_r²SCAN_e": 3.21, "against": "the line of Si_Al(+1) in the same crystal", "shift_eV": {"r²SCAN": -0.59, "HSE06": -0.58, "PBEsol": -0.57}, "agreement_between_methods": "The three methods agree on the sign. They span 0.02 eV, or 3% of their mean size.", "parts_in_r²SCAN_eV": {"initial_state": -0.57, "screening": -0.02}, "alignment_and_images_included_in_r²SCAN_eV": -0.34, "reference_sites_in_r²SCAN": [{"neighbours": "6 O at 1.76 to 1.87 Å", "Bader_charge_e": 3.21}]}, {"line": "Ca 2p", "atom": "Ca2", "which": "the defect's own Ca", "neighbours_in_r²SCAN": "6 O at 2.07 to 2.33 Å", "Bader_charge_in_r²SCAN_e": 1.5, "against": "the line of Ca_Al(-1) in the same crystal", "shift_eV": {"r²SCAN": 0.55, "HSE06": 0.55, "PBEsol": 0.52}, "agreement_between_methods": "The three methods agree on the sign. They span 0.03 eV, or 6% of their mean size.", "parts_in_r²SCAN_eV": {"initial_state": 0.57, "screening": -0.02}, "alignment_and_images_included_in_r²SCAN_eV": 0.34, "reference_sites_in_r²SCAN": [{"neighbours": "6 O at 2.08 to 2.29 Å", "Bader_charge_e": 1.49}]}, {"line": "O 1s", "atom": "O8", "which": "the O whose bonds the defect changes most, or one of several such, which is on or near a site of its own, 1.8 Å from the nearest part of the defect", "neighbours_in_r²SCAN": "1 Si at 1.83 Å, 2 Al at 1.84 to 1.90 Å and 1 Ca at 2.33 Å", "Bader_charge_in_r²SCAN_e": -1.63, "against": "the line of O in the perfect crystal", "shift_eV": {"r²SCAN": -0.05, "HSE06": -0.04, "PBEsol": -0.05}, "agreement_between_methods": "The three methods agree that it's within 0.1 eV of zero. They span 0.01 eV.", "parts_in_r²SCAN_eV": {"initial_state": 0.03, "screening": -0.08}, "alignment_and_images_included_in_r²SCAN_eV": 0.01, "reference_sites_in_r²SCAN": [{"neighbours": "4 Al at 1.86 to 1.97 Å", "Bader_charge_e": -1.67}]}], "structure_in_r²SCAN": {"shape": "One Si lies on a 6-fold site of Al, with 6 O at 1.81 to 1.83 Å. One Ca lies 0.35 Å from a 6-fold site of Al, with 6 O at 2.07 to 2.33 Å. Those two atoms are 2.89 Å apart.", "largest_force_eV_per_Å": 0.02, "triplet_above_the_closed_shell_at_this_structure_and_k_point_eV": 7.36, "nearest_and_most_shifted_atoms": {"columns": "atom, x, y and z (Å from the defect's middle), Bader charge (e), and initial-state shift (eV; Al 2p, Ca 2p, O 1s and Si 2p) from its own site in the perfect crystal, or for one of the defect's own atoms from its reference", "rows": ["Si1 0.000 0.000 -1.444 +3.21 -0.57", "Ca2 0.000 0.000 1.444 +1.50 +0.57", "O3 -0.864 1.302 -2.367 -1.66 +0.42", "O4 -0.696 -1.399 -2.367 -1.66 +0.43", "O5 1.559 0.097 -2.367 -1.66 +0.42", "O6 0.702 1.295 -0.360 -1.63 +0.03", "O7 0.771 -1.255 -0.360 -1.63 +0.03", "O8 -1.473 -0.039 -0.359 -1.63 +0.03", "O9 1.992 -0.123 1.974 -1.62 -0.84", "O10 -0.889 1.787 1.973 -1.62 -0.84", "O11 -1.103 -1.664 1.973 -1.62 -0.84", "Al12 0.004 -2.760 -1.085 +2.51 +0.00", "Al13 2.389 1.385 -1.085 +2.51 +0.00", "Al14 -2.393 1.377 -1.085 +2.51 +0.00", "Al15 2.413 -1.361 0.600 +2.51 +0.00", "Al16 -2.385 -1.409 0.600 +2.51 +0.00", "O17 3.934 -1.440 1.919 -1.67 -0.36", "O18 -0.720 4.127 1.918 -1.67 -0.36"]}, "references": {"Ca_Al(-1)": "One Ca lies on a 6-fold site of Al, with 6 O at 2.08 to 2.29 Å.", "Si_Al(+1)": "One Si lies on a 6-fold site of Al, with 6 O at 1.76 to 1.87 Å."}, "primitive_cell_Å": ["-4.7596 0.0000 0.0000", "2.3798 -4.1219 0.0000", "-2.3798 1.3740 4.3321"], "supercell_matrix": [[-2, -3, -1], [0, 2, -1], [3, 0, -1]], "nearest_image_Å": 12.7}, "run_times": ["r²SCAN relaxation in VASP, with core levels and a triplet's single point, 3 runs (190 atoms): 410 to 1,252 s each on 16 vCPUs (AMD EPYC, Intel Xeon).", "r²SCAN relaxation of the perfect cell in VASP, with core levels and Bader charges (190 atoms): 284 s on 16 vCPUs (AMD EPYC).", "r²SCAN single point in VASP, and its Bader charges in critic2, 4 runs (190 atoms): 166 to 268 s each on 16 vCPUs (AMD EPYC, Intel Xeon).", "r²SCAN single points without a core hole and with each, in VASP, from a semilocal warm-up, 4 runs (190 atoms): 301 to 2,649 s each on 16 vCPUs (AMD EPYC).", "HSE06 single point without a core hole, in VASP, from a semilocal warm-up, 4 runs (190 atoms): 970 to 1,263 s each on 16 vCPUs (AMD EPYC).", "HSE06 single point with a core hole, in VASP, from a semilocal warm-up, 6 runs (190 atoms): 802 to 1,094 s each on 16 vCPUs (AMD EPYC, Intel Xeon).", "PBEsol single points without a core hole and with each, in VASP, from a semilocal warm-up, 4 runs (190 atoms): 247 to 508 s each on 16 vCPUs (AMD EPYC, Intel Xeon).", "PBEsol single point without a core hole, in VASP, from a semilocal warm-up (190 atoms): 63 s on 16 vCPUs (Intel Xeon)."]}